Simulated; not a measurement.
{"formula": "ZnS", "space_group": "F-43m", "property": "point defect", "of": {"defect": "H on S's site"}, "method": {"name": "r²SCAN supercell at one k-point, searched from several starting structures in PBEsol, corrected for its size, and set against HSE06's band edges, with the energies of the states that are stable or nearly so from a larger supercell of 128 atoms", "program": "VASP 6.6.1, with our DFT code for the band edges and the permittivity, and pydefect 0.10.1 for the correction", "known_error": "This sort of defect wasn't checked systematically, but donors' levels deeper than 0.1 eV were 0.4 eV from measured ones on average, and anion vacancies' 0.6 eV; formation energies were 0.5 eV off for Schottky and Frenkel pairs, nearly all in halides, and a like calculation of neutral oxygen vacancies was 0.8 eV off; those tests had no larger supercell."}, "notes": ["H₂ is taken as no richer than at 1000 K and 1 bar, and all else is at 0 K. Steam and hydrogen's other gaseous compounds are counted only as solids at 0 K, so in a crystal that hydrogen reduces easily the true formation energy is higher.", "The remaining notes are on the crystal's structure and ground state.", "The gap in r²SCAN is typically 20 to 30% too narrow, by our tests."], "caution": "Some of these results are doubtful; see the notes after them.", "structure": {"cell": {"a": 5.39}, "sites": [["Zn", "4a", 0, 0, 0], ["S", "4c", 0.25, 0.25, 0.25]], "relaxed_in": "r²SCAN", "starting_structure": "a measured one from the Crystallography Open Database"}, "values": {"host_band_gap_eV": 3.37, "stable_charges": [1, -1], "transition_levels": [{"charges": "+1/-1", "above_valence_band_eV": 2.48, "below_conduction_band_eV": 0.9}], "formation_energy_with_fermi_level_at_valence_band_top_eV": {"+1": 0.38, "-1": 5.33, "-2": 9.19, "-3": 12.9}, "formation_energy_with_fermi_level_in_mid_gap_eV": 2.07, "growth_for_these_energies": {"favours_the_defect": "most", "chemical_potentials_from_elements_at_0_K_eV": {"H": -0.71, "S": -1.96}, "in_equilibrium_with": ["H₂ gas at 1000 K and 1 bar", "elemental Zn"]}}, "ground_state": {"method": "r²SCAN", "program": "our DFT code", "energy_above_hull_meV_per_atom": 0, "magnetic_order": "none"}, "notes_on_the_results": {"notes": ["Charges from +1 to −3 were calculated, in a supercell of 54 atoms whose images lie 11.4 Å apart. There, at one mean-value k-point, away from Γ, VASP relaxed 20 defect structures with PBEsol, and then, with r²SCAN, the best at each charge that the defect held. A relaxation stops, often at its first step in the second functional, once it is predicted to gain under 4 meV more in the first or 8 meV in the second, and that gain is counted. One that runs out of steps may have up to 50 meV left. The size correction (after Kumagai and Oba) uses a static permittivity of 8.5.", "Aligned by the mean electrostatic potential, HSE06's valence-band top lies 0.46 eV below r²SCAN's, and its conduction-band bottom 0.20 eV above r²SCAN's, whose gap is 2.71 eV with the supercell's settings. Unless it is said below, a deep level stays put while those edges move, so its depth changes by that edge's shift.", "With r²SCAN, VASP also relaxed the states that are stable or nearly so in a larger supercell, of 128 atoms whose images lie 15.2 Å apart, and corrected them likewise. That changed their energies by 0.00 eV at +1, −0.02 eV at 0, −0.01 eV at 0 with the electron trapped and −0.02 eV at −1. The results include those changes, while the structures, the relaxation that follows a capture and any other state's energy are the first cell's. Counting from the valence-band top, the first cell alone gave (+1/−1) at 2.48 eV.", "The level (+1/−1) takes more than one electron at once (negative U), and there the charge 0 lies 0.31 eV higher with its electron self-trapped (and its self-interaction taken out).", "At a charge of +1, it has 2 Zn at 1.79 Å, where S had 4 Zn at 2.33 Å (of which 2 Zn are now 3.31 Å away), and lies 0.7 Å off the site. At a charge of −1, it has 2 Zn at 1.69 to 1.74 Å, where S had 4 Zn at 2.33 Å (of which 2 Zn are now 2.89 to 2.98 Å away), and lies 1.3 Å off the site, and one Zn atom has moved 0.8 Å towards the defect's site.", "The following capture's numbers are only for information, and aren't settled, since one of its two states is never stable. At a charge of 0 the defect can capture a hole from the valence-band top, which frees 2.79 eV. The atoms then move, by 7.6 amu^½ Å in mass-weighted distance, and give 1.28 eV to phonons, so the emission peaks at 1.51 eV. Of that relaxation, 0.14 eV is the correction for the cell's size, mostly for the ions' polarisation beyond it. The motion and its forces are only those within the cell. By the forces that set off that motion, the phonons' mean energy is 51 meV, and so the Huang–Rhys factor is 25. That makes the band 0.60 eV wide at half its height in the cold, and 0.69 eV at 300 K. The two states' parabolas cross 0.45 eV up, which is the classical barrier to capture without light. Any error in HSE06's gap passes into these energies. This capture is at the level (+1/0), 2.79 eV above the valence-band top and 0.58 eV below the conduction-band bottom. That isn't among the levels above, since the state at a charge of 0 misses being stable by 0.31 eV where it comes nearest. In that state the electron traps itself. 33% of its orbital is on one Zn, with 18% in all on two more Zn and 15% in all on two S nearby. The first Zn's 3 bonds to S, of 2.25 Å, lengthen by between 0.10 and 0.25 Å. The Zn moves 0.74 Å relative to those neighbours.", "With the Fermi level at the valence-band top, the formation energy is 3.17 eV at a charge of 0. By these runs that charge is never stable.", "The size correction reaches 2.3 eV in the first supercell, so the energy at a charge of −3 is less sure. Only the nearest neighbours are listed, so longer bonds may be left out. HSE06 often makes so wide a gap too narrow, by a few tenths of an eV or, in the widest, by over 2 eV, so levels may lie further from one edge or both than is given, and one just inside the true gap may be missed. The edges' error also passes into the formation energies of charged states, and of those with a shallow or localised carrier.", "The functionals r²SCAN, HSE06 and DD-RSH-CAM agree that this defect can turn positive (a donor level) or negative (an acceptor level), and that it is stable at a charge of +1 and −1. A level counts here however deep it is, and needn't dope the crystal. The one level that can be compared is (+1/−1): r²SCAN, HSE06 and DD-RSH-CAM put it 74%, 76% and 75% of the way up their gaps, and differ by 2% of the gap. These results aren't independent: each hybrid starts from r²SCAN's structures and spins and tries no other charge, and r²SCAN takes HSE06's band edges.", "Across a series of dopants on S's site in this crystal, r²SCAN, HSE06 and DD-RSH-CAM mostly agree on the trend of the levels that all three give as values. Among 5 dopants, 12 pairs of those levels have the same charges and lie at least 5% of the gap apart in some functional, and all three put 11 of these pairs in the same order. That leaves out any level that one of them doesn't settle, on which they may agree less."]}, "run_times": {"this_property": ["Our DFT code, r²SCAN single point (2 atoms, 6×6×6 k-mesh): 4 s on 4 vCPUs (AMD EPYC).", "Our DFT code, HSE06 single point (2 atoms, 6×6×6 k-mesh): 4 s on 16 vCPUs (AMD EPYC).", "Our DFT code, r²SCAN single point with band energies (2 atoms, 432 k-points, bands at 4 k-points): 3 s on 4 vCPUs (AMD EPYC).", "Our DFT code, r²SCAN DFPT Γ-point phonons, permittivity and Born charges with their ground state (2 atoms, 7×7×7 k-mesh, further k-points of its own for the field's response): 7 s on 4 vCPUs (AMD EPYC).", "pydefect, finite-size charge corrections, 28 runs: 1 to 4 s each on 4 vCPUs (AMD EPYC), summing to 61 s.", "Its runs, timed or not, include those on the perfect crystal, and any on an element, but not those behind its hull of competing phases."]}}